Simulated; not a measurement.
{"formula": "CaLaMg2Co", "space_group": "P4/mmm", "property": "plasma frequency and Fermi velocity", "method": {"name": "r²SCAN", "program": "The DFT code and BoltzTraP2 26.3.1", "known_error": "In our tests on 28 metals, its plasma frequencies missed the measured ones by 13% in the median and were mostly too high, most of all in the magnets Fe and FeSn, at 1.7 and 2.6 times the measured."}, "notes": ["BoltzTraP2 interpolated the bands from 3349 irreducible k-points. The sums over the Fermi surface are at 300 K, without spin–orbit coupling. The plasma frequency is Drude's, unscreened. All electrons are taken to have one mean free path λ, which isn't calculated. Correlations that make electrons heavier are left out.", "These are the figures of the magnetic order that is given, and can change much with that order.", "The remaining notes are on the crystal's structure and ground state.", "r²SCAN puts the magnetic metals Cr, Fe and Co too low in energy beside many of their compounds, so one that has been made can seem unstable, most of all where that element is among its competing phases.", "r²SCAN can give a metal moments that are too large, or that the real one lacks, and can choose the wrong order."], "structure": {"cell": {"a": 5.244, "c": 4.963}, "sites": [["Ca", "1a", 0, 0, 0], ["La", "1c", 0.5, 0.5, 0], ["Mg", "2e", 0, 0.5, 0.5], ["Co", "1d", 0.5, 0.5, 0.5]], "relaxed_in": "r²SCAN", "starting_structure": "a calculated one from the Alexandria database"}, "values": {"plasma_frequency_eV": 3.05, "rms_fermi_velocity_1e5_m_per_s": 4.24, "resistivity_times_mean_free_path_1e-16_ohm_m2": 24.2, "lowest_plasma_frequency_eV": 2.27, "highest_plasma_frequency_eV": 4.18, "resistivity_times_mean_free_path_along_best_axis_1e-16_ohm_m2": 13.3, "resistivity_times_mean_free_path_along_worst_axis_1e-16_ohm_m2": 41.0}, "ground_state": {"method": "r²SCAN", "program": "dft", "energy_above_hull_meV_per_atom": 122, "magnetic_order": "antiferromagnetic"}, "notes_on_the_results": {"notes": ["The plasma frequency is 2.27 eV in the ab plane and 4.18 along c, with a root mean square of 3.05. On their own k-mesh, these sums have 0.54 states per eV and atom at the Fermi level.", "The resistivity times λ is 41.0 × 10⁻¹⁶ Ω m² in the ab plane and 13.3 along c, with a harmonic mean of 24.2."]}, "run_times": {"this_property": ["r²SCAN single point with band energies, 15 runs (10 atoms, 7×7×7 k-mesh, spin-polarised): from 22 s (bands at 40 k-points) to 1.8 min (bands at 837 k-points) on 16 vCPUs (Intel Xeon), summing to 13 min.", "BoltzTraP2, band interpolation and Boltzmann transport, 5 runs (10 atoms, 14 bands): from 4 s (40 irreducible k-points) to 17 s (1,183 irreducible k-points) on 4 vCPUs (AMD EPYC), summing to 44 s.", "BoltzTraP2, band interpolation and Boltzmann transport (10 atoms, 14 bands, 3,349 irreducible k-points): 61 s on 32 vCPUs (AMD EPYC).", "Together these used 4.2 vCPU-hours."]}}